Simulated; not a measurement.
{"formula": "C15H11ClLiN3O4", "space_group": "P-1", "property": "effective masses", "method": {"name": "r²SCAN+rVV10 without spin–orbit coupling or phonons, as the bare bands' conductivity masses, averaged over each edge's carriers at 300 K", "program": "The DFT code and BoltzTraP2 26.3.1"}, "notes": ["A carrier's mass is the harmonic mean over directions.", "The distance to the next band is the least at one k-point, among the states within 0.1 eV of the edge.", "Values are capped at 50 mₑ. A heavier mass is only rough, and the interpolation's noise can make it far too light.", "Coordinates of k are in the reciprocal axes of the conventional cell.", "The remaining notes are on the crystal's structure and ground state.", "In a crystal of molecules, the gap in r²SCAN+rVV10 was typically 35 to 45% narrower than by G₀W₀ in our tests."], "caution": "The crystal's structure or ground state is in some doubt; see the notes after the results.", "structure": {"cell": {"a": 8.699, "b": 9.076, "c": 10.4, "alpha": 102.85, "beta": 106.19, "gamma": 110.06}, "sites": [["Li", "2i", 0.0397, 0.1562, 0.3808], ["C", "2i", 0.0035, 0.7333, 0.8655], ["C", "2i", 0.0832, 0.6815, 0.9715], ["C", "2i", 0.1299, 0.2017, 0.1292], ["C", "2i", 0.1402, 0.7436, 0.4013], ["C", "2i", 0.1585, 0.6666, 0.7314], ["C", "2i", 0.2029, 0.2054, 0.0259], ["C", "2i", 0.1908, 0.6659, 0.5989], ["C", "2i", 0.2047, 0.6204, 0.9539], ["C", "2i", 0.2419, 0.61, 0.8318], ["C", "2i", 0.2526, 0.685, 0.3584], ["C", "2i", 0.2988, 0.0816, 0.235], ["C", "2i", 0.3011, 0.599, 0.5611], ["C", "2i", 0.3281, 0.1426, 0.0292], ["C", "2i", 0.3327, 0.6093, 0.4392], ["C", "2i", 0.3775, 0.0796, 0.1355], ["O", "2i", 0.1388, 0.0893, 0.6941], ["O", "2i", 0.2578, 0.1773, 0.5308], ["O", "2i", 0.4008, 0.3404, 0.778], ["O", "2i", 0.4081, 0.08, 0.6941], ["N", "2i", 0.0442, 0.7279, 0.7505], ["N", "2i", 0.1087, 0.7347, 0.5183], ["N", "2i", 0.1775, 0.1402, 0.2325], ["H", "2i", 0.0531, 0.6908, 0.0663], ["H", "2i", 0.0726, 0.8016, 0.3402], ["H", "2i", 0.1637, 0.2549, 0.9433], ["H", "2i", 0.2721, 0.5817, 0.0351], ["H", "2i", 0.278, 0.6998, 0.2649], ["H", "2i", 0.3335, 0.5591, 0.8163], ["H", "2i", 0.3362, 0.036, 0.3214], ["H", "2i", 0.3609, 0.5396, 0.6258], ["H", "2i", 0.3862, 0.144, 0.9497], ["H", "2i", 0.4192, 0.5601, 0.408], ["H", "2i", 0.4754, 0.0304, 0.1435], ["Cl", "2i", 0.3026, 0.1715, 0.6747]], "relaxed_in": "r²SCAN+rVV10", "starting_structure": "a measured one from the Crystallography Open Database"}, "values": {"electron_mass_mₑ": 3.3, "electron_masses_by_direction_mₑ": {"at 8° from [1−1−1]": 1.9, "at 24° from [111]": 4.7, "at 27° from b": 5.2}, "electron_density_of_states_mass_mₑ": 4.3, "effective_density_of_conduction_states_at_300_K_per_cm3": 2.2e+20, "conduction_bottom_at": "near k = (0.3, −0.47, 0.42)", "distance_to_the_next_conduction_band_eV": 0.04, "hole_mass_mₑ": 8.5, "hole_masses_by_direction_mₑ": {"at 12° from the normal to the ac plane": 4.5, "at 4° from [101]": 9.1, "at 18° from [10−1]": "over 50"}, "hole_density_of_states_mass_mₑ": 8.0, "effective_density_of_valence_states_at_300_K_per_cm3": 5.7e+20, "valence_top_at": "zone-boundary point k = (0.5, 0, −0.5)", "distance_to_the_next_valence_band_eV": 0.18}, "ground_state": {"method": "r²SCAN+rVV10", "program": "dft", "energy_above_hull_meV_per_atom": 471, "magnetic_order": "none"}, "notes_on_the_results": {"notes": ["Holes, whose edge lies at the zone-boundary point k = (0.5, 0, −0.5): 4.47 mₑ at 12° from the normal to the ac plane, 9.14 at 4° from [101] and 54 at 18° from [10−1], with a harmonic mean of 8.53. Their density-of-states mass, with all bands and valleys, is 8.03 mₑ. At the edge's own wavevector, the next band lies 0.38 eV lower. Among the states within 0.1 eV of the edge, that vertical distance falls to about 0.18 eV.", "The remaining notes are on the crystal's structure and ground state.", "The crystal's relaxation moved far from the starting structure.", "Its volume ends 6% smaller and its cell's b ends 6% shorter than in the measured structure from which it began. The calculation leaves out thermal and zero-point expansion."], "on_the_method": {"known_error": "We have no test on crystals of molecules or on bands as narrow as its electrons' and holes', whose masses depend strongly on the functional, and whose real carriers often hop as small polarons."}}, "run_times": {"this_property": ["r²SCAN+rVV10 single point with band energies, 6 runs (70 atoms, 18 k-points): from 15 s (bands at 1 k-point) to 1.7 min (bands at 320 k-points) on 16 vCPUs (Intel Xeon), summing to 6.4 min.", "BoltzTraP2, band interpolation and Boltzmann transport (70 atoms, 6 bands, 523 irreducible k-points): 5 s on 4 vCPUs (Intel Xeon).", "Together these used 1.7 vCPU-hours."]}}